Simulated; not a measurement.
{"conductor": "Nb (bcc)", "space_group": "Im-3m (229)", "shape": "a free-standing wire along [111]", "atoms_in_the_bare_cut's_repeat": "Nb12", "nominal_diameter_nm_at_r²SCAN's_lattice": 0.99, "series": ["The wires of Nb (bcc) along [111]"], "about": "The ballistic conductance counts the channels that are open along the current, with the atoms at rest. It's the most that this perfect periodic structure could pass, with ideal contacts, and isn't a resistivity: a real line conducts far less once it's longer than a mean free path, and roughness can scatter its surface's states most.", "method": "Plane-wave PAW DFT in VASP, in r²SCAN, PBEsol, RPBE and PBEsol+SOC, at 450 eV, with the datasets Nb_pv, about 11 Å of vacuum and no dipole correction. The structure is r²SCAN's, and in PBEsol and RPBE it's scaled evenly to that method's own bulk volume, without being relaxed again. PBEsol+SOC adds spin–orbit coupling to PBEsol's converged potential, without further self-consistency. The self-consistent run, which gives the work function, has a Gaussian smearing of 0.06 eV, and k-points that span 60 Å or more. In its fixed potential we took the bands and their slopes at 88 k-points in r²SCAN, on a mesh that is 4 times as fine near the Fermi level. Our own script then continued each level linearly across its cell of that mesh, found the chemical potential at 300 K, and averaged the number of open channels over the electrons' energies. The bulk's values are calculated likewise, along the same direction. The nominal diameter and cross-section are those of a cylinder that holds the conductor's atoms at the bulk's mean volume for an atom. The excess energy is at 0 K, over as much of the bulk crystal as its atoms make. 1 fΩ m² is 10⁻¹⁵ Ω m², and one quantum is 77.5 µS.", "structure_found_by": "Of the round cuts of about this diameter through the crystal, we took the one that breaks the fewest bonds for its girth, by a count of bonds and not by DFT. It keeps r²SCAN's bulk lattice along its axis, in the shortest repeat. PBEsol relaxed all its atoms, both as cut and from a shaken start with no symmetry. The shaken one ended no lower, to within 5 meV, so r²SCAN then relaxed the other. Longer repeats and other packings weren't searched, so it needn't be the lowest form, and a real wire might reconstruct or break up. r²SCAN's relaxation has 0.1 eV of smearing, and k-points that span 40 Å or more. With those it also tried a start with parallel moments and one with mixed signs. The cell is 0.059 eV lower with moments, so it was relaxed again with them, and the other methods start from those. Each method's final run also started from larger moments, whose state is taken, with no further relaxation, if it's over 3 meV lower. r²SCAN was also searched again with its final run's settings, from parallel and mixed moments, and the lowest settled state is taken if it's over 3 meV lower, in that method alone and with no further relaxation. Another magnetic order may be lower still.", "tests": "Our sums gave free electrons' exact conductance within 1% in one, two and three dimensions, but they can miscount at a node or a small gap, usually upwards, unless the mesh there is very fine. Several metals' bulk conductances are within about 1% of those that a second code, our DFT code, gave by another method, and CoSi's and CuAl2's within 3%. A finer mesh moved most tested bulks' by at most about 1%. In six wires, of Cu, Ru, Mo, NiAl, CoSi and NbAs, a cutoff of 600 eV, 5 Å more vacuum or denser k-points in the self-consistent run moved r²SCAN's conductance by at most 1.3%, its excess energy by 0.2% and its work function by 0.09 eV (2%). Two other settings matter more. ", "lab_check": "The conductance hasn't been checked against measurements. The work functions missed our check, on 24 clean faces of ten elements, in films of 1.5 nm or more, against Derry, Kern and Worth's recommended values (as arXiv:1902.07811 quotes them). On average r²SCAN's were 0.28 eV (5.9%) off, PBEsol's 0.20 eV (4.2%) and RPBE's 0.41 eV (8.7%), mostly too low, where our mark was 5%. Their changes between faces were 38 to 43% off, against a mark of 35%, though about 89% had the right sign.", "doubts": ["Some of these results are doubtful; see the notes after them."], "results": {"r²SCAN": {"ballistic_conductance_along": {"[111]": {"in_quanta_of_2e2_over_h": 9.73, "per_area_of_the_cross_section_per_fOhm_m2": 0.987, "the_bulk's_per_fOhm_m2": 1.85, "over_the_bulk's": 0.534, "quanta_with_the_chemical_potential_shifted_by_eV": {"-0.2": 11.2, "-0.1": 9.88, "+0.1": 11.2, "+0.2": 11.0}, "percent_in_the_up_spin": 43, "conductivity_over_the_bulk's_if_all_states_had_one_lifetime": 0.412}}, "density_of_states_at_the_chemical_potential_per_eV_and_atom_of_the_conductor": 1.0, "the_bulk's_density_of_states": 1.43, "work_function_eV": 4.05, "excess_energy_eV_per_atom": 1.087, "excess_energy_per_nominal_surface_J_m2": 2.35, "moments_in_the_atoms'_spheres_muB": {"least": -0.08, "most": 0.29, "sum": 1.41}}, "PBEsol": {"lengths_scaled_by": 0.9894, "ballistic_conductance_along": {"[111]": {"in_quanta_of_2e2_over_h": 13.2, "per_area_of_the_cross_section_per_fOhm_m2": 1.37, "the_bulk's_per_fOhm_m2": 1.92, "over_the_bulk's": 0.712, "quanta_with_the_chemical_potential_shifted_by_eV": {"-0.2": 8.46, "-0.1": 12.4, "+0.1": 9.31, "+0.2": 10.7}, "conductivity_over_the_bulk's_if_all_states_had_one_lifetime": 0.422}}, "density_of_states_at_the_chemical_potential_per_eV_and_atom_of_the_conductor": 1.56, "the_bulk's_density_of_states": 1.44, "work_function_eV": 4.17, "excess_energy_eV_per_atom": 1.124, "excess_energy_per_nominal_surface_J_m2": 2.48, "moments_in_the_atoms'_spheres_muB": "none"}, "RPBE": {"lengths_scaled_by": 1.0061, "ballistic_conductance_along": {"[111]": {"in_quanta_of_2e2_over_h": 13.1, "per_area_of_the_cross_section_per_fOhm_m2": 1.32, "the_bulk's_per_fOhm_m2": 1.84, "over_the_bulk's": 0.716, "quanta_with_the_chemical_potential_shifted_by_eV": {"-0.2": 8.48, "-0.1": 12.0, "+0.1": 9.83, "+0.2": 10.9}, "conductivity_over_the_bulk's_if_all_states_had_one_lifetime": 0.431}}, "density_of_states_at_the_chemical_potential_per_eV_and_atom_of_the_conductor": 1.67, "the_bulk's_density_of_states": 1.55, "work_function_eV": 3.93, "excess_energy_eV_per_atom": 0.962, "excess_energy_per_nominal_surface_J_m2": 2.05, "moments_in_the_atoms'_spheres_muB": "none"}, "PBEsol+SOC": {"lengths_scaled_by": 0.9894, "ballistic_conductance_along": {"[111]": {"in_quanta_of_2e2_over_h": 12.5, "per_area_of_the_cross_section_per_fOhm_m2": 1.3, "the_bulk's_per_fOhm_m2": 1.92, "over_the_bulk's": 0.677, "quanta_with_the_chemical_potential_shifted_by_eV": {"-0.2": 8.51, "-0.1": 12.1, "+0.1": 9.21, "+0.2": 10.4}, "conductivity_over_the_bulk's_if_all_states_had_one_lifetime": 0.398}}, "density_of_states_at_the_chemical_potential_per_eV_and_atom_of_the_conductor": 1.56, "the_bulk's_density_of_states": 1.45}}, "agreement_on_the_conductance_per_area": {"[111]": {"range_across_methods_as_percent_of_their_mean": 30, "it_is": "below the bulk's in every method"}}, "inside_the_wire": {"about": "In r²SCAN. The shares of the conductance along [111] weigh each state by its projections on the atoms' spheres, which favour d orbitals.", "a_bond_joins_atoms_of_the_ideal_cut_within_A": 3.45, "percent_of_the_bulk's_bonds_lost": 29, "mean_change_in_a_bond's_length_percent": -2.7, "widest_distance_across_between_nuclei_A": 7.7, "percent_of_atoms_that_lost_a_bond": 75, "percent_of_the_conductance_on_those": 88}, "structure_in_r²SCAN": {"repeat_A": [[2.8751, 0.0, 0.0]], "currents'_directions": {"[111]": [1.0, 0.0, 0.0]}, "atoms_A": [["Nb", 0.0, 4.825, 6.834], ["Nb", 0.958, 3.506, 9.119], ["Nb", 1.917, 6.144, 9.119], ["Nb", 1.916, 2.13, 6.801], ["Nb", 0.959, 7.52, 6.801], ["Nb", 1.009, 3.554, 4.664], ["Nb", 1.866, 6.096, 4.665], ["Nb", 0.0, 4.825, 11.469], ["Nb", -0.051, 0.992, 9.102], ["Nb", 0.051, 8.658, 9.102], ["Nb", 1.968, 2.263, 11.304], ["Nb", 0.907, 7.387, 11.304]], "their_moments_muB": [-0.02, -0.02, -0.02, -0.11, -0.11, 0.31, 0.28, -0.11, 0.3, 0.29, 0.3, 0.31]}, "notes_on_the_results": {"doubts": ["The density hadn't fully settled in the relaxation's last step, so the structure and the moments that are listed with it are less sure.", "It has moments in r²SCAN, unlike the bulk in these runs. r²SCAN tends to overestimate a metal's moments, so they may be too large or spurious.", "The methods differ by over half on the largest moment, which is part of their spread."]}, "run_times": ["r²SCAN relaxation of a bulk crystal, in VASP, 2 runs (1 atoms): 17 to 34 s each on 16 vCPUs (AMD EPYC).", "r²SCAN bands of a bulk crystal, in VASP (1 atoms): 292 s on 16 vCPUs (Intel Xeon).", "PBEsol relaxation of a bulk crystal, in VASP, 2 runs (1 atoms): 4 to 11 s each on 16 vCPUs (AMD EPYC).", "PBEsol bands of a bulk crystal, in VASP (1 atoms): 96 s on 16 vCPUs (AMD EPYC).", "RPBE relaxation of a bulk crystal, in VASP, 2 runs (1 atoms): 6 to 15 s each on 16 vCPUs (AMD EPYC, Intel Xeon).", "RPBE bands of a bulk crystal, in VASP (1 atoms): 129 s on 16 vCPUs (AMD EPYC).", "PBEsol bands with spin–orbit coupling of a bulk crystal, in VASP (1 atoms): 426 s on 16 vCPUs (AMD EPYC).", "PBEsol relaxation of a wire, in VASP, 2 runs (12 atoms): 272 to 368 s each on 16 vCPUs (AMD EPYC).", "r²SCAN relaxation of a wire, in VASP, 2 runs (12 atoms): 329 to 1,087 s each on 16 vCPUs (Intel Xeon).", "r²SCAN single point of a wire, in VASP, 5 runs (12 atoms): 441 to 4,333 s each on 16 vCPUs (AMD EPYC, Intel Xeon).", "r²SCAN bands of a wire, in VASP (12 atoms): 2,690 s on 16 vCPUs (AMD EPYC).", "r²SCAN single point of a bulk crystal, in VASP (1 atoms): 39 s on 16 vCPUs (AMD EPYC).", "PBEsol bands of a wire, in VASP (12 atoms): 1,617 s on 16 vCPUs (AMD EPYC).", "PBEsol single point of a wire, in VASP (12 atoms): 246 s on 16 vCPUs (AMD EPYC).", "PBEsol single point of a bulk crystal, in VASP (1 atoms): 15 s on 16 vCPUs (AMD EPYC).", "RPBE bands of a wire, in VASP (12 atoms): 2,924 s on 16 vCPUs (Intel Xeon).", "RPBE single point of a wire, in VASP (12 atoms): 421 s on 16 vCPUs (AMD EPYC).", "RPBE single point of a bulk crystal, in VASP (1 atoms): 20 s on 16 vCPUs (AMD EPYC).", "PBEsol bands with spin–orbit coupling of a wire, in VASP (12 atoms): 3,166 s on 16 vCPUs (Intel Xeon)."]}